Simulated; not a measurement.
{"formula": "V2RuIr", "space_group": "Cmcm", "property": "orbital make-up of the electronic states", "method": {"name": "r²SCAN, with Löwdin's projections of the states", "program": "our DFT code", "known_error": "In our tests on 61 crystals, our DFT code and VASP agreed within 0.05 eV on a centre and 1 point on a share nine times in ten, but another choice of orbitals often changes a share by 10 to 60% of itself, and typically moves a centre by 0.1 eV, or by 0.3 for an early metal's d and 0.7 for a metal's p."}, "notes": ["Our DFT code projects the states on free atoms' orbitals, made orthogonal by Löwdin's method, and our own script averages over energy, so counts and shares are approximate.", "A shell's centre is the mean energy of the middle 80% of its filled states, over all its element's atoms, and its marks are the means around their 10% and 90% points. Its count includes its share of the bonds, so a formally empty shell has one too.", "Energies are from the Fermi level, and states are counted down to −12 eV, or −17 for V 3d. A shell may have gaps between its marks, so its centre is a mean and needn't be a level. Weight in a distant band can pull a mark far out, and the centre too.", "Densities of states are of both spins, and are converged to about 5%, except beside narrow peaks and in dips. Those at the Fermi level are averaged over about 0.1 eV, so beside a steep edge they take in its tail.", "The rest of the states lies in shells that aren't named, such as most elements' outer s, or in no orbital, as between the atoms. Most metals' empty p shells aren't projected on, so their neighbours' counts and shares take in part of that weight.", "These states are calculated without spin–orbit coupling, which would split Ir 5d.", "The remaining notes are on the crystal's structure and ground state.", "r²SCAN can give a metal moments that are too large, or that the real one lacks, and can choose the wrong order."], "values": {"filled_shells": {"V 3d": {"electrons_per_atom": 3.8, "centre_eV": -2.35, "lower_mark_eV": -4.9, "upper_mark_eV": -0.5}, "Ru 4d": {"electrons_per_atom": 7.3, "centre_eV": -2.85, "lower_mark_eV": -5.1, "upper_mark_eV": -0.9}, "Ir 5d": {"electrons_per_atom": 7.9, "centre_eV": -3.67, "lower_mark_eV": -5.2, "upper_mark_eV": -1.3}}, "states_at_the_fermi_level_per_eV_per_atom": 0.46, "mean_states_per_eV_per_atom_in_ranges_from_the_fermi_level": {"−1.5 to 0 eV": 0.94, "−0.3 to 0 eV": 0.68, "0 to 0.3 eV": 0.3, "0 to 1.5 eV": 1.19}, "shares_at_the_fermi_level_percent": {"V 3d": 58, "Ru 4d": 16, "Ir 5d": 12, "the rest": 14}, "states_at_the_fermi_level_per_eV_per_atom_of_its_element": {"V 3d": 0.53, "Ru 4d": 0.29, "Ir 5d": 0.22}}, "structure": {"cell": {"a": 5.788, "b": 6.605, "c": 5.676}, "sites": [["V", "8e", 0.2144, 0, 0], ["Ru", "4c", 0, 0.2808, 0.25], ["Ir", "4c", 0, 0.7187, 0.25]], "relaxed_in": "r²SCAN", "starting_structure": "a calculated one from the Alexandria database"}, "ground_state": {"method": "r²SCAN", "program": "our DFT code", "energy_above_hull_meV_per_atom": 0, "magnetic_order": "antiferromagnetic"}, "notes_on_the_results": {"notes": ["Within 1.5 eV of the Fermi level the density of states, per eV and atom and averaged over about 0.1 eV, is highest (2.04) at +1.30 eV. Within 1.5 eV of the Fermi level it is lowest (0.26) at +0.20 eV."]}, "run_times": {"this_property": ["Our DFT code, r²SCAN single point with density of states (16 atoms, 6×6×6 k-mesh, 1,440-point k-mesh for the density of states, spin-polarised): 92 s on 16 vCPUs (AMD EPYC)."]}}